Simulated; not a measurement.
{"molecule": "GeCl3(NC4H8)", "what": "The cross section and rate for the ionisation of trichloro(pyrrolidino)germane by electrons, with its polarisability, in the gas", "formula": "C4H8Cl3GeN", "ligands": {"NC4H8": "pyrrolidino"}, "about": "Each species is calculated as one molecule in vacuum, in its lowest form found. Molecules are chosen to fill series, and some have never been made.", "series": ["The ions of MCl3(NC4H8), in the gas", "The ions of GeCl3X, in the gas"], "method": {"structure": "The lowest form found of the neutral, a singlet, from starts that the learned potential OrbMol-v2 proposed. It was relaxed in ωB97X-D3(BJ), in PySCF.", "cross_section": "The binary-encounter-Bethe (BEB) model of Kim and Rudd (Phys. Rev. A 50, 3954), a formula with no fitted constant, on the binding and kinetic energies of Hartree–Fock orbitals from PySCF 2.15.1. Those are in def2-TZVP. The level with the largest share (98%) of the orbital that ωB97X-D3(BJ)'s ion lacks is moved to ωB97M-V's vertical ionisation energy, as is any that lies above that, and the others keep Hartree–Fock's energies, which are often too deep. The rates depend strongly on those levels, so they're rougher than the peak. It's the total over all the ions that a collision gives, but leaves out excitation followed by autoionisation. Orbitals of like energies are listed together. Atoms beyond Ne have that basis uncontracted, and SBKJC core potentials, after Huo and Kim (Chem. Phys. Lett. 319, 576). Ionisation from those cores is left out.", "on_G₀W₀'s_levels": "The same sum, on ωB97X-D3(BJ)'s orbitals in that basis, with their binding energies from PySCF's G₀W₀ (density-fitted, by analytic continuation), and with no level moved. Each estimates a band of the photoelectron spectrum, without spin–orbit coupling, though beyond about 20 eV a real band often breaks up into satellites. Levels that DFT puts deeper than 40 eV only keep DFT's energies, and are marked so. A level's make-up is Löwdin's, in the free atoms' orbitals.", "dipole_and_polarisability": "ωB97M-V without its VV10 term, in PySCF, with all electrons in x2c-TZVPPall and diffuse functions. The polarisability is the electronic part alone, from the dipole in small static fields."}, "checks_against_measurements": ["On 13 measured peak cross sections of main-group molecules (etchants, CO2 and halides of Si, Ga, Ge and Sn), BEB on Hartree–Fock's levels is off by a mean of 1.54 Å² (20.6%), and it misses the limits that were set beforehand (20% in values, 50% in their differences, and 85% of those with the right sign). Its mean signed error is -9.8%, and its largest is 3.71 Å². Its differences between related molecules are 38% off, and 10 of the 11 that are clearly not zero have the right sign. On those 13, BEB on G₀W₀'s levels is off by 22.7%, and misses the limits too. On 7 more (alcohols, oxides of nitrogen and C2H2), which are too few to judge, the two are off by 12.5% and 20.6%, or 16.1% and 19.5% with a rough value for SiMe4.", "The rates, and the cross sections away from the peak, aren't checked.", "On 240 measured photoelectron bands up to 20 eV, of 50 small closed-shell molecules with no metal (matched in order), G₀W₀ is off by a mean of 0.24 eV (1.6%) and at most 1.0 eV, which passes the limit of 3% that was set beforehand. On 58 measured first bands of closed shells, many with heavy atoms, G₀W₀ is off by a mean of 0.15 eV (1.3%) and at most 0.5 eV, which passes the limit of 3% that was set beforehand. Radicals' aren't checked.", "On 16 measured polarisabilities (of hydrides, halides, three metallocenes and OsO4), ωB97M-V is off by a mean of 0.31 Å³ (3.6%), which passes the limit of 6% that was set beforehand, as do its trends. It had no case like this one, so this counts as unchecked."], "vertical_ionisation_energy_eV": {"ωB97M-V": 9.05, "PBE0-D3(BJ)": 8.89, "r²SCAN-D4": 8.78, "B2GP-PLYP-D3(BJ)": 9.08}, "Hartree–Fock_orbitals_[binding_eV,kinetic_eV,electrons]": [[10.6, 41.3, 2, "moved to the ionisation energy"], [12.6, 24.7, 6], [12.9, 30.9, 4], [13.3, 25.1, 4], [13.6, 32.0, 4], [14.4, 28.8, 2], [14.6, 34.2, 2], [14.9, 23.0, 2], [15.3, 24.0, 2], [15.9, 27.0, 2], [16.7, 29.5, 2], [17.6, 24.2, 2], [18.5, 24.2, 2], [20.0, 24.7, 2], [21.9, 35.6, 2], [22.5, 35.6, 2], [27.1, 37.6, 2], [28.2, 38.9, 2], [29.7, 14.7, 4], [30.8, 13.7, 2], [33.8, 42.6, 2], [306.2, 436.0, 8], [423.7, 601.9, 2]], "BEB_cross_section_Å²": {"10 eV": 0.134, "12 eV": 0.427, "15 eV": 2.24, "20 eV": 7.38, "30 eV": 15.0, "50 eV": 21.5, "70 eV": 22.9, "100 eV": 22.3, "200 eV": 17.6, "500 eV": 10.2, "1000 eV": 6.17}, "its_peak": {"eV": 74, "Å²": 22.9}, "BEB_rate_coefficient_for_Maxwellian_electrons_m³_per_s": {"kT = 2 eV": {"value": 3.8e-16, "with_the_methods'_highest_and_lowest_ionisation_energies": [3.7e-16, 4.1e-16]}, "kT = 3 eV": {"value": 3.5e-15, "with_the_methods'_highest_and_lowest_ionisation_energies": [3.5e-15, 3.6e-15]}, "kT = 5 eV": {"value": 2.6e-14, "with_the_methods'_highest_and_lowest_ionisation_energies": [2.6e-14, 2.6e-14]}, "kT = 10 eV": {"value": 1.5e-13, "with_the_methods'_highest_and_lowest_ionisation_energies": [1.5e-13, 1.5e-13]}}, "on_G₀W₀'s_levels": {"G₀W₀_levels_[binding_eV,kinetic_eV,electrons,make-up]": [[9.4, 42.4, 2, "66% N 2p"], [11.8, 24.8, 4, "98% Cl 3p"], [12.0, 26.7, 2, "69% Cl 3p"], [12.0, 32.0, 2, "62% Cl 3p"], [12.1, 29.4, 2, "37% C 2p, 31% H 1s"], [12.4, 24.7, 4, "87% Cl 3p"], [12.7, 33.3, 4, "66% C 2p"], [13.4, 29.5, 2, "37% Cl 3p, 29% C 2p"], [13.6, 35.6, 2, "41% C 2p, 21% N 2p"], [14.0, 24.4, 2, "50% Cl 3p, 22% C 2p"], [14.4, 23.0, 2, "59% Cl 3p"], [14.7, 25.9, 2, "35% C 2p, 24% Cl 3p"], [15.5, 30.6, 2, "52% C 2p, 24% H 1s"], [16.3, 25.3, 2, "32% C 2p, 28% Cl 3p"], [17.0, 24.4, 2, "60% C 2p, 23% H 1s"], [18.3, 26.1, 2, "25% C 2p"], [19.8, 35.7, 4, "27% C 2s, 25% C 2p"], [23.7, 38.7, 2, "53% C 2s, 22% H 1s"], [24.4, 39.8, 2, "43% C 2s"], [25.0, 14.9, 4, "86% Cl 3s"], [26.2, 14.1, 2, "70% Cl 3s"], [28.7, 42.5, 2, "36% N 2s, 29% C 2s"], [280.3, 435.5, 8, "99% C 1s", "DFT's"], [392.6, 601.4, 2, "100% N 1s", "DFT's"]], "BEB_cross_section_Å²": {"10 eV": 0.0754, "12 eV": 0.379, "15 eV": 3.26, "20 eV": 9.25, "30 eV": 17.8, "50 eV": 24.6, "70 eV": 25.9, "100 eV": 25.0, "200 eV": 19.4, "500 eV": 11.2, "1000 eV": 6.74}, "its_peak": {"eV": 71, "Å²": 25.9}, "BEB_rate_coefficient_for_Maxwellian_electrons_m³_per_s": {"kT = 2 eV": 4.7e-16, "kT = 3 eV": 4.4e-15, "kT = 5 eV": 3.2e-14, "kT = 10 eV": 1.8e-13}, "agreement": "Its first level, at 9.40 eV, is 4% above ωB97M-V's vertical ionisation energy. Its peak is 13% above that on Hartree–Fock's levels, and its rate at kT = 3 eV is 28% above theirs."}, "in_ωB97M-V": {"dipole_moment_D": 2.95, "mean_polarisability_Å³": 18.4}, "atoms_in_ωB97X-D3(BJ)_Å": "Ge 0.000 0.000 0.000; Cl -0.196 -0.220 -2.098; Cl -1.122 1.672 0.658; Cl 2.057 0.413 0.408; C -0.777 -3.766 1.353; C -1.214 -2.914 2.571; C -0.671 -1.505 2.283; N -0.594 -1.481 0.818; C -0.044 -2.783 0.423; H -0.125 -4.604 1.637; H -1.654 -4.189 0.844; H -0.829 -3.305 3.524; H -2.311 -2.885 2.645; H -1.323 -0.701 2.651; H 0.330 -1.376 2.742; H 1.049 -2.829 0.597; H -0.228 -2.972 -0.645", "run_times": ["ωB97X-D3(BJ) relaxations of a neutral species, with its vibrations, and its single points in four functionals and with spin–orbit coupling, and its ions at that structure, its Hartree–Fock orbitals and its dipole in small fields, in PySCF (17 atoms): 1,061 s on 8 vCPUs (AMD EPYC).", "ωB97X-D3(BJ) single points of a neutral and its cation, with the neutral's Hartree–Fock orbitals and G0W0 levels, in PySCF (17 atoms): 346 s on 8 vCPUs (AMD EPYC)."]}